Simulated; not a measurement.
{"formula": "CuBr", "space_group": "P4/nmm", "property": "dielectric response", "method": {"name": "r²SCAN perturbation theory for the field, and r²SCAN+rVV10 finite displacements for the vibrations, at 0 K", "program": "dft", "known_error": "In our tests against measurements, in r²SCAN, electronic permittivities under 5, in transition metals' compounds, were typically 10% off (4 crystals), and static ones under 20 were 4% off (85, mostly measured at room temperature)."}, "notes": ["In our tests on crystals that have gaps under 1.5 eV and no Pb or Bi, the electronic permittivity was up to 40% off.", "Our six compounds of Cu had electronic permittivities 15 to 38% too high.", "The indices and the reflectance, at normal incidence, hold well below the gap and above the vibrations, and the polarisability is by Clausius and Mossotti's relation. A single permittivity is a mean over directions, and the single index and the reflectance follow from the mean electronic permittivity. The principal indices are listed lowest first, and the birefringence is their spread.", "Tensors have x along a and y in the plane of a and b, and a Born tensor is that of the atom at its site's listed position, with a row for each direction of the field.", "The listed frequencies are harmonic, at Γ and transverse, with each degenerate set given once. Stability away from Γ wasn't calculated.", "The remaining notes are on the crystal's structure and ground state.", "Another structure of this formula, one from Alexandria in space group I4/m, lies 29 meV per atom below the crystal.", "r²SCAN binds monovalent Cu in halides too weakly against divalent Cu and the metal, by 0.3 to 0.5 eV for each Cu atom in our tests against measurement. So it makes the real CuCl, CuBr and CuI unstable, and halides with less Cu too stable.", "r²SCAN+rVV10 puts Cu's and Ag's filled d levels too high, so such a compound's gap is typically 1 to 2 eV too narrow, and can close."], "caution": "Some of these results are doubtful; see the notes after them.", "structure": {"origin_choice": 2, "cell": {"a": 3.821, "c": 5.845}, "sites": [["Cu", "2a", 0.75, 0.25, 0], ["Br", "2c", 0.25, 0.25, 0.2744]], "relaxed_in": "r²SCAN+rVV10", "starting_structure": "a calculated one from the Materials Project"}, "values": {"static_permittivity": 9.37, "electronic_permittivity": 4.7, "ionic_permittivity": 4.67, "refractive_index": 2.17, "principal_refractive_indices": [2.079, 2.212, 2.212], "birefringence": 0.133, "reflectance_below_the_gap": 0.136, "electronic_polarisability_Å3_per_formula_unit": 5.63, "static_permittivity_tensor": [[11.5, 0, 0], [0, 11.5, 0], [0, 0, 5.08]], "electronic_permittivity_tensor": [[4.89, 0, 0], [0, 4.89, 0], [0, 0, 4.32]], "born_charges_e": [{"site": "Cu", "mean": 0.98, "tensor": [[1.06, 0, 0], [0, 1.06, 0], [0, 0, 0.83]]}, {"site": "Br", "mean": -0.98, "tensor": [[-1.06, 0, 0], [0, -1.06, 0], [0, 0, -0.83]]}], "infrared_active_frequencies_cm-1": [74, 172], "permittivity_that_each_adds": [4.41, 0.25], "other_optical_frequencies_cm-1": [51, 94, 146, 169], "highest_polar_longitudinal_frequency_cm-1": 186}, "measured": ["Measured on CuBr (F-43m): electronic permittivity 4.08 (square of refractive index).", "Measured on CuBr (F-43m): electronic permittivity 4.", "Measured on CuBr (zincblende, F-43m): electronic permittivity 4.08.", "Measured on CuBr (F-43m): highest zone-centre phonon 138 cm⁻¹ (single crystal, 80 K, Raman).", "Measured on CuBr (F-43m): highest zone-centre phonon 135 cm⁻¹ (77 K, inelastic neutron scattering).", "Measured on CuBr (cubic, F-43m): refractive index 2.12.", "Measured on CuBr (zincblende, F-43m): refractive index 2.16 (single crystal, at 535 nm, 298 K).", "Measured on CuBr (F-43m): refractive index 2.09 (at 656 nm).", "Measured on CuBr (zincblende, F-43m): static permittivity 8 (at 3 MHz).", "Measured on CuBr (zincblende, F-43m): static permittivity 8 (298 K).", "Measured on CuBr (zincblende, F-43m): zone-centre LO phonon 20.7 meV (4 K).", "Measured on CuBr (zincblende, F-43m): zone-centre LO phonon 165 cm⁻¹.", "Measured on CuBr (F-43m): zone-centre LO phonon 169 cm⁻¹ (from spacing of broad-band emission structure, low temperature, luminescence phonon structure)."], "ground_state": {"method": "r²SCAN+rVV10", "program": "dft", "energy_above_hull_meV_per_atom": 50, "magnetic_order": "none"}, "notes_on_the_results": {"notes": ["The least direct gap is only 1.32 eV in r²SCAN+rVV10, whose gaps are usually too narrow, so the electronic permittivity and the figures that grow with it may be too large. In our tests r²SCAN's ε∞ was 7% above measurement in GaAs, but 29% in Cu₂O, whose band edge has d states.", "Of the 4.67 that the ions add to the mean permittivity, 4.41 comes from the vibration at 74 cm⁻¹ (kinetic energy 56% Cu and 44% Br). The polar vibrations' mean frequency, weighted by what each adds and taken over inverse squares, is 76 cm⁻¹.", "The lowest optical vibration's kinetic energy is 52% Cu and 48% Br, and the highest one's 56% Cu and 44% Br.", "The structure's symmetry forbids piezoelectricity."]}, "run_times": {"this_property": ["r²SCAN+rVV10 finite-difference Γ-point phonons with their ground state (4 atoms, 256 k-points): 24 s on 16 vCPUs (Intel Xeon).", "r²SCAN DFPT permittivity and Born charges with their ground state (4 atoms, 256 k-points, further k-points of its own for the field's response): 35 s on 4 vCPUs (Intel Xeon).", "Together these used 8.7 vCPU-minutes."]}}